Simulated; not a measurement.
{"formula": "Rb2PBr5", "space_group": "I4mm", "property": "relaxed structure and formation energy", "method": {"name": "r²SCAN+rVV10", "program": "dft"}, "notes": ["A learned potential took the relaxation's first steps, and DFT finished it. No distortion of lower symmetry was looked for, except any that an order of spins or orbitals brings, so the crystal may be unstable against one.", "The hull is built from a list of measured and predicted phases of these elements, in the same method. Most of those were relaxed by a learned potential and then loosely by DFT, which in a few left the potential's cell as it was.", "A label such as Br1 counts that element's sites, in the structure's order.", "The formation energy is relative to bcc Rb, black P (measured enthalpies usually start from red P or else from white P, which lies higher) and solid Br₂.", "Our list of phases has no other structure of this formula, so none was compared.", "The gap of a halide in r²SCAN+rVV10 is typically 25 to 35% too narrow, by our tests."], "structure": {"cell": {"a": 7.698, "c": 9.228}, "sites": [["Rb", "4b", 0, 0.5, 0], ["P", "2a", 0, 0, 0.2373], ["Br", "2a", 0, 0, 0.9942], ["Br", "8c", 0.2377, 0.2377, 0.25]], "relaxed_in": "r²SCAN+rVV10", "before_relaxation": {"source": "a calculated one from the Alexandria database", "space_group": "I4mm", "cell": {"a": 7.981, "c": 9.538}, "sites": [["Rb", "4b", 0, 0.5, 0], ["P", "2a", 0, 0, 0.2323], ["Br", "2a", 0, 0, 0.9944], ["Br", "8c", 0.2302, 0.2302, 0.2505]]}}, "values": {"formation_energy_eV_per_atom": -1.174, "energy_above_hull_meV_per_atom": 27, "cohesive_energy_eV_per_atom": 2.75, "band_gap_eV": 2.47, "gap_is_direct": false, "least_direct_gap_eV": 2.76, "density_g_per_cm3": 3.65, "volume_Å3_per_atom": 34.18, "magnetic_order": "none", "dimensions_of_bonding": 3, "is_polar": true, "nearest_neighbours_Å": {"P–Br": 2.24, "Rb–Br": 3.57}, "neighbours": {"Rb": "10 Br (8 at 3.57 and 2 at 3.85 Å)", "P": "5 Br (1 at 2.24 and 4 at 2.59 Å)", "Br1": "1 P at 2.24 Å and 4 Rb at 3.85 Å", "Br2": "1 P at 2.59 Å and 4 Rb at 3.57 Å"}, "lowest_mixture_of_other_formulas": [{"formula": "Rb3P2Br9", "space_group": "P-3m1", "share_of_atoms": 0.875, "formation_energy_eV_per_atom": -1.089, "structure_is_from": "our own calculations"}, {"formula": "RbBr", "space_group": "Pm-3m", "share_of_atoms": 0.125, "formation_energy_eV_per_atom": -1.985, "structure_is_from": "the Materials Project"}], "energy_above_that_mixture_meV_per_atom": 27}, "notes_on_the_results": {"notes": ["The RbBr in the mixture lies 3 meV per atom below its usual form, which is in space group Fm-3m (COD 9009737).", "No moments survive from a start with parallel spins.", "The band gap is indirect, from the zone-boundary point k = (0.5, 0.5, 0.5) to the zone-boundary point k = (0.5, 0, 0.5). The least direct gap lies at the zone-boundary point k = (0.5, 0, 0.5). Here k is in the reciprocal axes of the conventional cell."], "on_the_method": {"known_error": "On compounds with a large volume per atom in our tests, it missed measured formation enthalpies by 0.06 eV per atom and volumes by 1.7% on average. Its competing phases and elements may have used any of our builds. Put on one zero, their energies agreed within 0.13 meV per atom in nine of ten, but about one magnetic run in fifty ended in another state."}}, "run_times": {"relaxation_and_ground_state": ["The learned potential PET-MAD, first guess at the structure, which DFT may not use (8 atoms): 15 s on 4 vCPUs (Intel Xeon).", "r²SCAN+rVV10 single point, 2 runs (8 atoms): 15 s (144 k-points) and 19 s (32 k-points, spin-polarised) on 4 vCPUs (Intel Xeon).", "r²SCAN+rVV10 relaxation (8 atoms, 32 k-points, 8 steps): 19 s on 4 vCPUs (Intel Xeon).", "r²SCAN+rVV10 single point with band energies, 2 runs (8 atoms, 45 k-points): 15 s (bands at 28 k-points) and 16 s (bands at 38 k-points) on 4 vCPUs (Intel Xeon).", "Together these used 6.6 vCPU-minutes."]}}